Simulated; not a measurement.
{"material": "amorphous Si₈₉Zr₁₁ oxynitride with 20% N", "nominal_atomic_percent": {"N": 12.9, "O": 51.61, "Si": 31.58, "Zr": 3.9}, "how_its_cells_were_made": "The learned potential PET-MAD-S 1.6 cooled 6 melts of about 99 atoms (starting temperature 4100 to 4400 K) at 90 to 97 K/ps, with its pressure corrected to DFT's, to 45% of their starting temperature, and then to 300 K in a few ps. VASP, in r²SCAN+rVV10 without spin, then relaxed each glass's atoms and volume at 0 K. Springs kept the hot anions from pairing. So fast a quench leaves more disorder than a real glass has, and the composition may really crystallise or unmix.", "cell": "Number 4 of 6. One cell's values scatter about the glass's.", "atoms_in_the_cell": {"N": 14, "O": 53, "Si": 33, "Zr": 4}, "structure": {"method": "A learned potential's quench, last relaxed in r²SCAN+rVV10 by our DFT code.", "cubic_cell_side_angstrom": 11.208, "positions_angstrom": {"N": [[2.56, 1.89, 4.57], [6.78, 1.21, 5.11], [1.64, 7.01, 1.8], [5.05, 4.91, 8.44], [0.81, 3.32, 10.58], [3.84, 0.59, 2.14], [3.1, 1.77, 10.18], [1.3, 0.79, 0.91], [2.51, 1.81, 7.07], [6.9, 7.07, 8.67], [0.95, 10.83, 6.0], [8.78, 3.06, 6.1], [7.74, 6.19, 5.78], [2.5, 3.11, 1.89]], "O": [[10.08, 7.2, 1.51], [1.17, 6.61, 5.81], [4.37, 0.32, 8.75], [7.76, 8.4, 1.1], [3.45, 7.84, 3.53], [6.47, 3.11, 9.8], [6.75, 3.93, 4.7], [1.78, 11.06, 8.64], [2.47, 4.34, 6.09], [5.64, 6.63, 4.21], [0.05, 4.84, 1.66], [9.49, 2.23, 10.33], [10.76, 2.75, 8.12], [9.56, 7.48, 10.04], [2.35, 4.85, 9.03], [0.32, 0.08, 3.26], [9.94, 4.76, 9.57], [4.9, 2.55, 3.36], [0.86, 8.49, 3.98], [2.8, 5.05, 0.26], [4.73, 3.05, 5.84], [6.01, 8.66, 10.64], [9.16, 10.87, 5.15], [6.94, 0.52, 2.27], [9.39, 6.46, 7.75], [5.65, 0.63, 0.06], [10.96, 4.56, 6.18], [8.42, 10.87, 10.02], [9.69, 0.7, 1.45], [0.5, 6.09, 10.77], [1.09, 8.75, 7.48], [7.43, 4.65, 7.57], [3.0, 6.85, 7.55], [5.35, 7.2, 1.67], [9.24, 9.32, 3.06], [3.45, 10.49, 11.12], [1.16, 4.58, 3.94], [6.47, 2.39, 7.43], [5.51, 9.73, 1.85], [7.5, 3.08, 0.88], [11.19, 2.51, 2.6], [10.53, 10.6, 8.27], [4.27, 6.74, 9.79], [2.17, 9.63, 2.09], [0.5, 6.49, 8.4], [4.95, 3.69, 0.78], [7.03, 8.81, 4.75], [8.45, 0.78, 7.51], [3.98, 5.29, 2.7], [6.5, 5.46, 10.83], [8.11, 6.93, 3.24], [8.24, 9.37, 8.04], [0.08, 2.08, 5.65]], "Si": [[2.86, 1.04, 8.53], [1.87, 2.18, 0.09], [0.28, 6.42, 1.22], [7.83, 6.35, 7.5], [7.13, 7.2, 4.52], [10.28, 6.33, 9.14], [5.77, 6.18, 9.54], [0.88, 3.83, 2.56], [5.47, 0.14, 1.67], [10.42, 3.08, 6.56], [5.82, 2.58, 4.7], [6.21, 3.69, 8.3], [0.78, 10.32, 7.6], [4.55, 6.79, 3.03], [3.65, 4.39, 1.42], [7.67, 1.73, 6.49], [1.13, 5.03, 5.49], [10.52, 3.25, 9.65], [7.78, 4.45, 5.82], [3.16, 2.88, 5.92], [8.88, 7.95, 2.25], [1.58, 4.88, 10.45], [6.08, 8.47, 1.01], [8.94, 10.77, 8.42], [1.43, 7.2, 7.3], [11.17, 1.0, 2.01], [1.44, 1.18, 5.75], [4.27, 0.47, 10.36], [1.98, 8.18, 2.85], [6.39, 3.88, 0.05], [3.59, 5.8, 8.61], [3.4, 1.96, 3.07], [2.61, 10.88, 1.27]], "Zr": [[7.9, 8.57, 9.83], [10.9, 9.96, 4.47], [8.24, 1.28, 0.28], [7.63, 10.62, 4.1]]}}, "density": {"method": "The volume that VASP's r²SCAN+rVV10 gave after the learned potential's quench.", "known_error": "It was 4% from the measured density (root mean square) in 45 oxide glasses and dense films.", "g_per_cm3": 2.75}, "thermal_conductivity": {"method": "Calculated by the harmonic theory of Allen and Feldman, in r²SCAN+rVV10 without spin, by our plane-wave PAW DFT code. That relaxed the cell's atoms again at its volume, to 0.003 eV/Å, and found its force constants by perturbation theory, at 500 eV and Γ. They were interpolated to 4×4×4 wavevectors, with the long-ranged forces of the Born charges. A mode's diffusivity sums its couplings to the others by the heat flux, and we gave that sum's delta function a Gaussian's standard deviation of 1.5 meV, which is four spacings of the lower half of the modes. The modes have Bose–Einstein statistics, and the structure is frozen at every temperature. Anharmonicity, the long free paths of sound waves, any electrons' heat and a film's interfaces are left out.", "known_error": "It usually reads low, and it failed its check on films. For about 55 bulk oxide glasses at room temperature, it gave a median 0.8 of the measured value, and 0.65 to 1.1 for eight in ten. About a quarter of those were measured as diffusivities, which we multiplied by our own heat capacities. For 19 oxide and nitride films the median was 0.8 too, but that range was 0.5 to 1.6, and it predicted the changes between one laboratory's films no better than assuming none. In–Zn and In–Ga–Zn oxides read 0.45 to 0.75, and no oxide of Hf or Zr could be checked. Other temperatures are nearly unchecked, and the cold values can be much lower still, as Si₃N₄'s was at 100 K.", "at_300_k_w_per_m_k": 0.844, "along_x_y_and_z_at_300_k_w_per_m_k": [0.938, 0.823, 0.77], "by_temperature_w_per_m_k": {"100 K": 0.401, "150 K": 0.567, "200 K": 0.686, "250 K": 0.775, "300 K": 0.844, "400 K": 0.939, "500 K": 0.999, "600 K": 1.04}}, "dielectric_response": {"method": "Perturbation theory in r²SCAN+rVV10 by our DFT code, on a shifted 2×2×2 mesh, with the ions' part from the harmonic modes at Γ. One soft mode can dominate that part in a cell.", "known_error": "These weren't themselves checked against measurements. In 356 oxide cells both constants were a median 2% above those of a method in VASP, whose static constant erred by about 25% against measured oxides. That one was 1.6 to 1.8 times too high for five of nine films with much La or Zr, and only 0.4 to 0.6 of the four highest measured constants, those of Nb₂O₅, SrTa₂O₆, LaLuO₃ and a bismuth borate.", "electronic_dielectric_constant": 2.76, "static_dielectric_constant": 6.28, "mean_born_charges_e": {"N": -2.13, "O": -1.81, "Si": 3.27, "Zr": 4.41}}, "run_times": ["r²SCAN+rVV10 relaxation, perturbation theory with a field and Allen–Feldman sums in our DFT code (104 atoms): 462 s on 16 vCPUs (AMD EPYC)."]}